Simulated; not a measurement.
{"formula": "CuMnS2", "space_group": "Pmma", "property": "electric field gradients and quadrupole couplings", "method": {"name": "r²SCAN", "program": "dft", "known_error": "In our tests on 74 crystals, none a known magnet or with a U, 83 quadrupole couplings lay typically 10% from the measured ones, but small ones can be far off, and in four salts with nearly degenerate d orbitals Fe's Mössbauer splittings were mostly 1.6 to 3 times too large."}, "notes": ["The gradients are for atoms at rest. Vzz is the tensor's principal value of largest size. A coupling is the size of eQVzz/h, for the isotope's tabulated quadrupole moment Q (Stone, IAEA, INDC(NDS)-0833, 2021). A site's number counts its element's sites in the structure's order.", "The gradients are those of the magnetic state, whose order, uneven filling of the orbitals or slight distortion can give a site a gradient or an asymmetry that the structure's symmetry forbids. Where it makes a site's atoms differ, the largest is given. An NQR line leaves out the hyperfine field of that order, which would split it.", "The remaining notes are on the crystal's structure and ground state.", "Another structure of this formula, one from OQMD in space group I-42d, lies 27 meV per atom below the crystal.", "Without a U, r²SCAN can turn an insulating sulfide or selenide with moments into a metal, as r²SCAN did GaV₄S₈ in our tests, though most such metals had no gap in HSE06 either.", "r²SCAN can give a metal moments that are too large, or that the real one lacks, and can choose the wrong order."], "caution": "Some of these results are doubtful; see the notes after them.", "structure": {"cell": {"a": 6.129, "b": 3.623, "c": 6.255}, "sites": [["Cu", "2e", 0.25, 0, 0.4931], ["Mn", "2b", 0, 0.5, 0], ["S", "2e", 0.25, 0, 0.8409], ["S", "2f", 0.25, 0.5, 0.2936]], "relaxed_in": "r²SCAN", "starting_structure": "a calculated one from the Alexandria database"}, "values": {"sites": {"Cu": {"Vzz_1e21_V_per_m2": 7.04, "asymmetry": 0.41, "Vzz_axis": "along a", "isotope": "63Cu", "quadrupole_coupling_size_MHz": 37.4, "highest_NQR_line_MHz": 19.3}, "Mn": {"Vzz_1e21_V_per_m2": -2.58, "asymmetry": 0.23, "isotope": "55Mn", "quadrupole_coupling_size_MHz": 20.6, "highest_NQR_line_MHz": 6.1}, "S1": {"Vzz_1e21_V_per_m2": 5.5, "asymmetry": 0.22, "isotope": "33S", "quadrupole_coupling_size_MHz": 9.23, "highest_NQR_line_MHz": 4.65}, "S2": {"Vzz_1e21_V_per_m2": 4.05, "asymmetry": 0.18, "isotope": "33S", "quadrupole_coupling_size_MHz": 6.79, "highest_NQR_line_MHz": 3.41}}}, "ground_state": {"method": "r²SCAN", "program": "dft", "energy_above_hull_meV_per_atom": 41, "magnetic_order": "ferromagnetic", "kind_of_order_is_decided_in_this_method": false}, "notes_on_the_results": {"notes": ["By Löwdin's projections, Cu's d orbitals hold 9.69 electrons, and dxy + dx²−y² − (dxz + dyz)/2 − dz² is −0.14, with z along the axis of Vzz. These counts move charge from anions to cations, so they compare only between sites with like neighbours, and to about 0.03 electron. A positive imbalance makes Vzz more positive, but uneven p orbitals, which aren't counted, often outweigh it.", "At Mn, S1 and S2, a coarser mesh of k-points may change the gradient by up to a quarter, or by 0.04 × 10²¹ V/m² where it is small.", "The remaining notes are on the crystal's structure and ground state.", "The magnetic order is undecided, since the lowest states are too close to rank with confidence."]}, "run_times": {"this_property": ["r²SCAN single point with electric field gradients, 2 runs (8 atoms, spin-polarised): 53 s (1,260 k-points) and 2.0 min (2,904 k-points) on 16 vCPUs (Intel Xeon).", "r²SCAN single point (8 atoms, 720 k-points, spin-polarised): 34 s on 16 vCPUs (Intel Xeon).", "Together these used 55 vCPU-minutes."]}}